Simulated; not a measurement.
{"formula": "Ti3RuPd4", "space_group": "P4/mmm", "property": "relaxed structure and formation energy", "method": {"name": "r²SCAN", "program": "dft", "known_error": "On alloys and other crystals with few anions or none in our tests, it missed measured formation enthalpies by 0.05 eV per atom and volumes by 1.5% on average. Its competing phases and elements may have used any of our builds. Put on one zero, their energies agreed within 0.13 meV per atom in nine of ten, but about one magnetic run in fifty ended in another state."}, "notes": ["A learned potential took the relaxation's first steps, and DFT finished it. No distortion of lower symmetry was looked for, except any that an order of spins or orbitals brings, so the crystal may be unstable against one.", "The hull is built from a list of measured and predicted phases of these elements, in the same method. Most of those were relaxed by a learned potential and then loosely by DFT, which in a few left the potential's cell as it was.", "In our tests the cohesive energies of 22 transition metals missed by 0.4 eV per atom on average, and a compound carries its elements' errors in proportion.", "The states at the Fermi level are averaged over about 0.1 eV.", "A label such as Ti1 counts that element's sites, in the structure's order.", "Our list of phases has no other structure of this formula, so none was compared."], "structure": {"cell": {"a": 3.181, "c": 11.874}, "sites": [["Ti", "1a", 0, 0, 0], ["Ti", "2h", 0.5, 0.5, 0.3708], ["Ru", "1b", 0, 0, 0.5], ["Pd", "2g", 0, 0, 0.2591], ["Pd", "2h", 0.5, 0.5, 0.117]], "relaxed_in": "r²SCAN", "before_relaxation": {"source": "a calculated one, made by putting other elements into a structure from the Materials Project or the Crystallography Open Database and relaxing it with the learned potential PET-OMat", "space_group": "P4/mmm", "cell": {"a": 3.19, "c": 12.055}, "sites": [["Ti", "1a", 0, 0, 0], ["Ti", "2h", 0.5, 0.5, 0.3713], ["Ru", "1b", 0, 0, 0.5], ["Pd", "2g", 0, 0, 0.2588], ["Pd", "2h", 0.5, 0.5, 0.1163]]}}, "values": {"formation_energy_eV_per_atom": -0.671, "energy_above_hull_meV_per_atom": 26, "cohesive_energy_eV_per_atom": 5.26, "band_gap_eV": 0.0, "states_at_fermi_level_per_eV_per_atom": 0.47, "unenhanced_sommerfeld_coefficient_mJ_per_K2_per_mol_of_atoms": 1.12, "density_g_per_cm3": 9.26, "volume_Å3_per_atom": 15.02, "magnetic_order": "none", "dimensions_of_bonding": 3, "is_polar": false, "nearest_neighbours_Å": {"Ti–Pd": 2.61, "Ti–Ru": 2.72}, "neighbours": {"Ti1": "10 Pd (8 at 2.64 and 2 at 3.08 Å) and 4 Ti at 3.18 Å", "Ti2": "5 Pd (4 at 2.61 and 1 at 3.01 Å), 4 Ru at 2.72 Å and 5 Ti (1 at 3.07 and 4 at 3.18 Å)", "Ru": "8 Ti at 2.72 Å, 2 Pd at 2.86 Å and 4 Ru at 3.18 Å", "Pd1": "5 Ti (4 at 2.61 and 1 at 3.08 Å), 4 Pd at 2.81 Å and 1 Ru at 2.86 Å", "Pd2": "5 Ti (4 at 2.64 and 1 at 3.01 Å) and 9 Pd (1 at 2.78, 4 at 2.81 and 4 at 3.18 Å)"}, "lowest_mixture_of_other_formulas": [{"formula": "TiPd2", "space_group": "Immm", "share_of_atoms": 0.75, "formation_energy_eV_per_atom": -0.649, "structure_is_from": "the Materials Project"}, {"formula": "TiRu", "space_group": "Pm-3m", "share_of_atoms": 0.25, "formation_energy_eV_per_atom": -0.839, "structure_is_from": "the Materials Project"}], "energy_above_that_mixture_meV_per_atom": 26}, "notes_on_the_results": {"notes": ["The formation energy is relative to ω-Ti (lower in r²SCAN than its usual form), hcp Ru and fcc Pd (ferromagnetic in r²SCAN, unlike the real metal; the moments lower that metal by about 10 meV per Pd atom).", "No lower state came from starting with parallel or opposed spins."]}, "run_times": {"relaxation_and_ground_state": ["r²SCAN single point, 10 runs: from 9 s (8 atoms, 256 k-points, light settings) to 36 s (16 atoms, 128 k-points, spin-polarised, light settings) on 4 vCPUs (AMD EPYC), summing to 2.9 min.", "r²SCAN single point (16 atoms, 128 k-points, spin-polarised, light settings): 9 s on 16 vCPUs (AMD EPYC).", "r²SCAN relaxation (8 atoms, 288 k-points, 6 steps): 22 s on 4 vCPUs (AMD EPYC).", "r²SCAN single point with band energies (8 atoms, 392 k-points, bands at 198 k-points): 23 s on 4 vCPUs (AMD EPYC).", "Together these used 17 vCPU-minutes."]}}